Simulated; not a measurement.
{"formula": "Mg3ZnTe4", "space_group": "P-43m", "property": "refractive index and optical absorption", "method": {"name": "r²SCAN+rVV10 by independent particles, moved to HSE06's gap, without excitons, local fields, phonons or spin–orbit coupling", "program": "dft", "known_error": "In our tests on 54 crystals with direct gaps over 1.2 eV, it missed the refractive index measured below the gap by 3% on average, while Abbe numbers were about a quarter too high, and absorption near the edge was often only half the measured."}, "notes": ["The onsets share the error of HSE06's gap. In our tests on 150 semiconductors to which it gave 1 to 4 eV, HSE06 missed the measured gap by 0.3 eV on average, and was up to about 1 eV too narrow in ionic ones.", "The remaining notes are on the crystal's structure and ground state.", "The gap in r²SCAN+rVV10 is typically 20 to 30% too narrow, by our tests.", "With spin–orbit coupling a gap in r²SCAN+rVV10 is usually too narrow, so it needn't be nearer the real one than the gap without."], "caution": "Some of these results are doubtful; see the notes after them.", "values": {"refractive_index_at_long_wavelengths": 2.37, "electronic_permittivity": 5.6, "refractive_index_at_589_nm": 2.53, "abbe_number": 11, "onset_of_direct_absorption_at_1_per_μm_eV": 2.86, "onset_above_band_gap_eV": 0.03, "onset_of_direct_absorption_at_10_per_μm_eV": 3.65, "direct_absorption_at_589_nm_per_μm": 0, "efficiency_of_an_ideal_solar_cell_0.5_μm_thick_by_direct_absorption_percent": 6.1}, "structure": {"cell": {"a": 6.351}, "sites": [["Mg", "3c", 0, 0.5, 0.5], ["Zn", "1a", 0, 0, 0], ["Te", "4e", 0.242, 0.242, 0.242]], "relaxed_in": "r²SCAN+rVV10", "starting_structure": "a calculated one from the Alexandria database"}, "ground_state": {"method": "r²SCAN+rVV10", "program": "dft", "energy_above_hull_meV_per_atom": 15, "magnetic_order": "none"}, "notes_on_the_results": {"notes": ["Every transition is moved up by 0.40 eV, which makes the least direct gap 2.82 eV, as in HSE06. That is also its band gap.", "The transition across r²SCAN+rVV10's least direct gap, at Γ, is allowed: its Kane energy 2|p|²/m is 8.2 eV, as a mean over polarisations. That is summed over the 3 transitions within about 0.03 eV of the lowest.", "Up to 10 eV, the mean ε₂, smoothed, has peaks of 16 at 5.6 eV and 9.9 at 6.7 eV.", "Sunlight (AM1.5G) offers 2.9 mA/cm² above the band gap of 2.82 eV, of which a film 500 nm thick on a mirror, with no reflection at its front, absorbs 2.6. With only the radiative loss of a perfect absorber with that gap, a film's efficiency would be 6.1%.", "Spin–orbit coupling, which is left out, narrows the least direct gap by 0.29 eV, and may move the onsets by as much. The Abbe number would be lower, with the edge so near to blue light."]}, "run_times": {"this_property": ["HSE06 single point (8 atoms, 32 k-points): 14 s on 16 vCPUs (Intel Xeon).", "r²SCAN+rVV10 single point with independent-particle optics, 2 runs (8 atoms, 5×5×5 k-mesh): 19 s (1 k-point for the optics, 17 empty bands) and 2.0 min (45 empty bands) on 4 vCPUs.", "Together these used 13 vCPU-minutes."]}}